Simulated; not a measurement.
{"formula": "Sc2TiPt3", "space_group": "Immm", "property": "Bader charges", "method": {"name": "r²SCAN, with Bader's analysis of the density", "program": "our DFT code", "known_error": "In our tests on over 100 crystals, our DFT code's and VASP's mean charges of an element differed by 0.01 e in the median, and by about 0.3 e at most, in perchlorates, where our DFT code's match a calculation with all the electrons."}, "notes": ["Sites are numbered by element in the order of the structure's list, and are given only where an element's atoms differ by 0.05 e or more.", "A Bader charge is not an oxidation state: in a salt it's usually smaller, and in an alloy it also counts how the atoms share the space.", "Our own script averages the atoms' charges, and gives any maximum of the density on a bond between two like atoms of a non-metal or metalloid to those atoms.", "Electrons between the atoms, as in an electride, count as an atom's unless the density has a maximum there.", "The values leave out spin–orbit coupling."], "structure": {"cell": {"a": 3.294, "b": 4.314, "c": 14.824}, "sites": [["Sc", "4i", 0, 0, 0.3241], ["Ti", "2b", 0, 0.5, 0.5], ["Pt", "2d", 0.5, 0, 0.5], ["Pt", "4i", 0, 0, 0.1366]], "relaxed_in": "r²SCAN", "starting_structure": "a calculated one from the Alexandria database"}, "values": {"mean_charges_e": {"Sc": 1.67, "Ti": 1.61, "Pt": -1.65}, "charges_of_unlike_sites_e": {"Pt1": -1.34, "Pt2": -1.81}, "mean_basin_volumes_Å3": {"Sc": 10.6, "Ti": 9.0, "Pt": 25.0}}, "ground_state": {"method": "r²SCAN", "program": "our DFT code", "energy_above_hull_meV_per_atom": 0, "magnetic_order": "none"}, "run_times": {"this_property": ["Our DFT code, r²SCAN single point with Bader charges (6 atoms, 972 k-points): 24 s on 4 vCPUs (AMD EPYC)."]}}